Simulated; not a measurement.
{"material": "amorphous SiO₂/largely crystalline HfO₂ with an oxide layer of 75% Ca and 25% Ti", "family": "dipole layers between amorphous silica and largely crystalline hafnia", "design": {"dopant": "Ti", "codopant": "Ca", "share": 75}, "added_cations_1e14_per_cm2": {"Ca": 5.44, "Ti": 1.81}, "method": "Learned potentials made this structure. NEP89 quenched the two films, and PET-MAD relaxed them, and then, with every mass set to 25 u, melted the middle of the stack at 5000 K, held it at 3200 K for 4.5 ps, cooled it to 1400 K in 9 ps and then to 100 K, and relaxed it. r²SCAN at 500 eV (PAW, Γ point, dipole correction) then relaxed it for up to 12 steps, towards 0.12 eV/Å. Atoms tagged 0 stayed where the potentials put them, and those tagged 2 moved as one body. The undoped stacks' and crystalline oxides' values were calculated beforehand in the DFT code, with the same PAW files. A threshold shift is the vacuum step of a blank, which is the same stack with a layer of HfO₂, less this stack's.", "check_against_measurements": "This method missed its check: for six elements, differences between mean shifts were 0.32 V off, where 0.25 was allowed and predicting no change gives 0.44. That supports a large change's direction, and not its size. The other quantities are unchecked. No measured shift was compared for Ca. Measured with Ti alone, in other stacks: about +0.25 V for 1 nm of its oxide (Maeng et al., Applied Physics Letters 96, 082905, 2010).", "limits": "There is no silicon channel, gate metal or fixed charge, and the layer was put at the interface by hand. The potentials have no explicit long-range electrostatics. PET-MAD's energies favour large dipoles more than r²SCAN's do, so it probably exaggerates differences between layers. The slab's free faces can set its gap. The melt's height is fixed by an assumed volume for each oxide, which the added thickness mostly repeats.", "note": "This is one small glass. Its step scatters from glass to glass by 0.6 to 1.2 V, depending on the layer, so only the mean of many is a prediction. A state's shares are as the DFT code divides it among the atoms, and another division would give other shares.", "zero_of_the_shifts": "The blank only adds HfO₂ to HfO₂, which should shift nothing, yet its vacuum step lies 0.26 ± 0.05 V from that of the stack with no layer, for an unknown cause. So the zero of these shifts is unsure by about that much, and those from the blank were mostly more negative than the measured ones.", "threshold_shift_of_all_cells_V": {"mean": -0.563, "standard_error": 0.072, "cells": 128, "mean_from_the_stack_with_no_layer": -0.298}, "r2SCAN": {"vacuum_step_hafnia_less_silica_eV": -0.414, "slab_gap_eV": 4.257, "highest_filled_state_shares": {"O": 0.95, "Si": 0.0, "Hf": 0.04, "Ca": 0.0, "Ti": 0.0}, "lowest_empty_state_shares": {"O": 0.31, "Si": 0.0, "Hf": 0.11, "Ca": 0.05, "Ti": 0.53}, "threshold_shift_V": -1.208, "largest_force_left_eV_per_angstrom": 0.113, "dopants": {"Ca": {"effective_coordination_number": 4.52, "oxygen_bond_angstrom": 2.324, "share_of_its_oxygens_on_Si": 0.4, "share_of_its_oxygens_on_Hf": 0.45}, "Ti": {"effective_coordination_number": 4.11, "oxygen_bond_angstrom": 1.86, "share_of_its_oxygens_on_Si": 0.11, "share_of_its_oxygens_on_Hf": 0.44}}, "Si_O_Si_bridges": 45, "oxygens_on_one_Si": 6, "O_O_bonds": 0}, "structure_from_the_learned_potentials": {"cell_angstrom": [10.5, 10.5, 29.0], "elements": "O Si O Si O O O Si Si Si Si O O O O O O O Si O O O O O O O O Si Si O O O Si Si Si Si O O O O O Si O Si Si O O Si O O O Si Si Si O O Si O O O O O O O O O O Si Si O O Si O O O O Hf O Hf O Hf O O O O O O O Hf O O O O Hf O Hf Hf Hf Hf Hf O O O O O O O O Hf Hf O O O O O O O O Hf Hf O O Hf O Hf O O Hf O Hf O Hf O O Hf O Hf O Hf Hf O Hf O O O O O Ca Ca O Ca Ca Ti O O Ca O O Ca O O Ti", "tags": "111000110111011110001100110111010010110011110001111000000001000001000001122112111111121221121221221122221211112111222112122222222112112122121122111111111111111111", "positions_angstrom": [[7.864, 7.691, 11.822], [3.303, 1.532, 12.417], [6.411, 2.12, 10.281], [8.991, 2.382, 6.57], [5.299, 9.043, 7.47], [9.316, 6.219, 5.484], [2.803, 0.31, 13.374], [8.993, 1.256, 12.001], [4.609, 7.704, 8.052], [1.809, 9.576, 13.87], [6.345, 1.113, 11.587], [1.875, 9.65, 10.07], [9.418, 9.768, 7.832], [10.07, 2.119, 12.771], [7.203, 5.607, 10.21], [3.069, 7.421, 11.503], [4.114, 5.314, 9.92], [3.86, 3.095, 8.358], [1.38, 1.75, 6.929], [6.755, 5.609, 5.477], [2.59, 7.924, 17.703], [4.736, 7.798, 9.64], [10.026, 8.776, 5.483], [5.055, 3.831, 6.218], [7.511, 5.214, 12.841], [8.828, 1.354, 10.314], [8.08, 2.36, 7.924], [4.33, 6.703, 10.755], [0.713, 5.566, 10.454], [1.199, 8.78, 12.502], [10.437, 7.407, 7.682], [7.491, 1.72, 12.591], [5.292, 5.45, 6.15], [2.692, 6.386, 6.501], [2.5, 0.601, 9.586], [8.342, 5.941, 9.11], [5.45, 6.528, 11.895], [9.726, 5.396, 9.804], [0.071, 2.704, 6.843], [8.96, 0.892, 5.866], [1.757, 4.47, 9.805], [1.761, 8.337, 11.029], [2.714, 8.445, 14.566], [8.308, 9.181, 11.347], [9.948, 10.167, 6.334], [8.339, 5.241, 7.669], [8.464, 3.611, 5.651], [7.558, 1.539, 9.243], [9.102, 10.163, 12.391], [0.986, 7.198, 10.15], [4.911, 1.223, 12.288], [4.161, 2.634, 6.836], [5.199, 0.071, 7.984], [8.218, 5.172, 6.05], [0.951, 0.298, 6.331], [2.693, 2.35, 6.164], [10.4, 7.28, 6.051], [2.547, 5.174, 7.594], [3.906, 0.121, 8.963], [9.524, 9.055, 10.215], [8.208, 7.57, 8.951], [5.4, 6.366, 7.517], [3.919, 6.022, 5.467], [6.625, 0.3, 8.692], [1.715, 1.569, 8.493], [2.666, 1.488, 10.928], [4.995, 1.237, 6.858], [9.597, 8.398, 8.682], [3.162, 4.442, 8.922], [3.12, 7.67, 7.395], [1.366, 6.71, 5.65], [7.06, 6.251, 11.722], [7.395, 5.823, 16.052], [1.882, 9.699, 23.528], [1.883, 6.201, 23.533], [0.202, 6.131, 19.871], [4.032, 4.479, 19.39], [1.88, 2.699, 23.529], [6.608, 9.767, 17.921], [0.208, 9.772, 19.826], [3.994, 0.895, 19.396], [0.749, 10.158, 14.893], [2.936, 2.641, 19.483], [5.434, 6.15, 19.901], [2.872, 6.235, 19.682], [4.287, 4.451, 21.519], [7.703, 8.021, 17.881], [9.536, 4.457, 21.518], [3.033, 7.95, 23.104], [5.413, 9.639, 19.646], [5.573, 9.56, 16.245], [9.54, 7.949, 21.52], [0.089, 7.966, 17.948], [3.029, 0.95, 23.102], [6.808, 0.952, 21.716], [1.398, 6.249, 18.256], [0.447, 9.699, 21.999], [5.698, 6.201, 22.004], [4.055, 7.87, 19.367], [9.15, 8.004, 19.378], [9.533, 0.956, 21.516], [1.562, 4.451, 21.714], [9.573, 9.703, 23.467], [9.571, 2.704, 23.469], [8.181, 6.165, 19.526], [9.575, 6.201, 23.475], [7.804, 0.997, 17.776], [2.864, 9.64, 19.584], [1.381, 9.658, 18.18], [9.32, 4.415, 19.41], [6.812, 4.452, 21.713], [5.442, 4.384, 17.935], [0.225, 2.793, 19.669], [7.978, 4.22, 17.857], [4.283, 0.951, 21.519], [7.134, 6.201, 23.532], [4.324, 9.702, 23.477], [2.654, 0.816, 17.7], [6.679, 2.682, 18.365], [8.278, 0.952, 23.101], [0.128, 0.95, 17.757], [4.324, 6.198, 23.472], [8.283, 7.95, 23.103], [1.567, 7.95, 21.713], [3.029, 4.449, 23.103], [7.131, 2.703, 23.53], [6.814, 7.95, 21.715], [5.694, 2.702, 22.003], [7.133, 9.7, 23.53], [9.272, 0.946, 19.339], [2.518, 4.527, 17.901], [5.695, 9.7, 22.004], [5.184, 7.405, 17.785], [8.181, 9.77, 19.605], [0.444, 2.701, 22.0], [10.439, 4.755, 17.64], [8.281, 4.452, 23.102], [1.558, 0.95, 21.712], [1.546, 2.64, 17.974], [0.446, 6.202, 22.003], [5.411, 2.705, 19.933], [6.743, 6.117, 18.043], [4.289, 7.956, 21.522], [4.321, 2.7, 23.471], [6.868, 10.069, 11.216], [4.709, 2.899, 15.321], [1.734, 2.781, 15.89], [10.311, 1.592, 15.109], [9.573, 4.334, 13.084], [10.252, 5.665, 14.944], [4.181, 0.728, 15.882], [4.308, 7.609, 15.779], [3.133, 3.629, 14.898], [5.288, 1.171, 17.884], [2.992, 2.929, 13.151], [6.533, 4.155, 14.59], [8.153, 2.647, 19.776], [3.301, 5.412, 14.869], [1.586, 6.527, 13.81], [8.712, 3.467, 15.183], [0.7, 5.417, 12.043], [9.1, 4.958, 16.113]]}, "structure_after_r2SCAN": {"cell_angstrom": [10.5, 10.5, 29.0], "elements": "O Si O Si O O O Si Si Si Si O O O O O O O Si O O O O O O O O Si Si O O O Si Si Si Si O O O O O Si O Si Si O O Si O O O Si Si Si O O Si O O O O O O O O O O Si Si O O Si O O O O Hf O Hf O Hf O O O O O O O Hf O O O O Hf O Hf Hf Hf Hf Hf O O O O O O O O Hf Hf O O O O O O O O Hf Hf O O Hf O Hf O O Hf O Hf O Hf O O Hf O Hf O Hf Hf O Hf O O O O O Ca Ca O Ca Ca Ti O O Ca O O Ca O O Ti", "tags": "111000110111011110001100110111010010110011110001111000000001000001000001122112111111121221121221221122221211112111222112122222222112112122121122111111111111111111", "positions_angstrom": [[7.904, 7.587, 11.804], [3.338, 1.548, 12.368], [6.418, 2.071, 10.312], [8.991, 2.382, 6.57], [5.299, 9.043, 7.47], [9.316, 6.219, 5.484], [2.682, 0.386, 13.32], [9.033, 1.138, 11.932], [4.609, 7.704, 8.052], [2.122, 9.405, 13.79], [6.369, 1.016, 11.584], [1.881, 9.654, 10.064], [9.418, 9.768, 7.832], [10.225, 1.933, 12.565], [7.155, 5.582, 10.129], [3.102, 7.377, 11.433], [4.127, 5.292, 9.913], [3.86, 3.095, 8.358], [1.38, 1.75, 6.929], [6.755, 5.609, 5.477], [2.992, 7.483, 17.04], [4.796, 7.774, 9.636], [10.026, 8.776, 5.483], [5.055, 3.831, 6.218], [7.64, 5.032, 12.658], [8.823, 1.267, 10.266], [8.08, 2.36, 7.924], [4.387, 6.67, 10.742], [0.75, 5.595, 10.373], [1.293, 8.714, 12.491], [10.437, 7.407, 7.682], [7.543, 1.63, 12.568], [5.292, 5.45, 6.15], [2.692, 6.386, 6.501], [2.502, 0.599, 9.575], [8.342, 5.941, 9.11], [5.498, 6.466, 11.896], [9.721, 5.41, 9.82], [0.071, 2.704, 6.843], [8.96, 0.892, 5.866], [1.738, 4.446, 9.746], [1.803, 8.31, 10.983], [3.332, 8.431, 14.128], [8.324, 9.084, 11.351], [9.948, 10.167, 6.334], [8.339, 5.241, 7.669], [8.464, 3.611, 5.651], [7.554, 1.526, 9.235], [9.105, 10.062, 12.409], [1.032, 7.212, 10.05], [4.932, 1.058, 12.309], [4.161, 2.634, 6.836], [5.199, 0.071, 7.984], [8.218, 5.172, 6.05], [0.951, 0.298, 6.331], [2.693, 2.35, 6.164], [10.4, 7.28, 6.051], [2.547, 5.174, 7.594], [3.906, 0.121, 8.963], [9.556, 9.01, 10.227], [8.208, 7.57, 8.951], [5.4, 6.366, 7.517], [3.919, 6.022, 5.467], [6.625, 0.3, 8.692], [1.715, 1.569, 8.493], [2.726, 1.506, 10.878], [4.995, 1.237, 6.858], [9.597, 8.398, 8.682], [3.162, 4.442, 8.922], [3.12, 7.67, 7.395], [1.366, 6.71, 5.65], [7.105, 6.147, 11.675], [7.676, 5.443, 15.577], [2.285, 9.262, 22.908], [2.286, 5.764, 22.912], [0.633, 5.714, 19.25], [4.442, 4.026, 18.759], [2.284, 2.261, 22.908], [7.0, 9.301, 17.33], [0.586, 9.316, 19.121], [4.364, 0.454, 18.779], [1.196, 9.604, 15.089], [3.333, 2.233, 18.91], [5.814, 5.716, 19.274], [3.277, 5.774, 18.997], [4.69, 4.014, 20.899], [8.165, 7.594, 17.28], [9.94, 4.019, 20.897], [3.436, 7.512, 22.484], [5.778, 9.23, 19.078], [6.109, 9.213, 15.576], [9.944, 7.511, 20.899], [0.497, 7.476, 17.281], [3.432, 0.512, 22.481], [7.211, 0.514, 21.095], [1.81, 5.804, 17.602], [0.85, 9.262, 21.379], [6.101, 5.763, 21.383], [4.39, 7.493, 18.757], [9.601, 7.598, 18.759], [9.937, 0.518, 20.896], [1.965, 4.014, 21.094], [9.976, 9.266, 22.847], [9.974, 2.266, 22.848], [8.601, 5.774, 18.983], [9.978, 5.763, 22.854], [8.214, 0.573, 17.146], [3.221, 9.22, 18.869], [1.734, 9.23, 17.37], [9.723, 3.999, 18.857], [7.215, 4.015, 21.093], [5.853, 3.966, 17.322], [0.617, 2.364, 19.141], [8.345, 3.856, 17.361], [4.686, 0.513, 20.898], [7.537, 5.763, 22.911], [4.727, 9.264, 22.856], [3.038, 0.448, 17.07], [7.084, 2.244, 17.778], [8.682, 0.514, 22.48], [0.472, 0.612, 17.185], [4.727, 5.761, 22.852], [8.686, 7.513, 22.482], [1.97, 7.513, 21.092], [3.433, 4.011, 22.482], [7.534, 2.265, 22.909], [7.217, 7.512, 21.094], [6.097, 2.265, 21.382], [7.536, 9.262, 22.909], [9.643, 0.498, 18.753], [2.984, 4.051, 17.157], [6.098, 9.262, 21.383], [5.657, 7.194, 17.245], [8.546, 9.337, 19.008], [0.847, 2.264, 21.379], [10.842, 4.27, 17.125], [8.684, 4.014, 22.482], [1.961, 0.513, 21.092], [1.89, 2.204, 17.458], [0.849, 5.764, 21.383], [5.81, 2.28, 19.313], [7.118, 5.76, 17.571], [4.692, 7.519, 20.901], [4.724, 2.263, 22.851], [6.894, 9.978, 11.206], [4.885, 2.63, 15.017], [1.843, 2.453, 15.416], [10.511, 1.175, 14.872], [9.792, 4.157, 12.808], [10.55, 5.404, 14.64], [4.644, 0.347, 15.288], [4.876, 7.285, 15.171], [3.334, 3.503, 14.847], [5.695, 0.718, 17.298], [3.139, 2.99, 13.002], [6.769, 3.738, 14.297], [8.544, 2.204, 19.178], [3.524, 5.297, 14.66], [1.824, 6.422, 13.679], [8.99, 3.132, 14.783], [0.821, 5.462, 11.946], [9.382, 4.601, 15.724]]}, "run_times": ["melt and quench of 2 cells with the learned potential PET-MAD, 64 runs (162 atoms): 3,599 to 6,695 s each on 4 vCPUs (AMD EPYC, Intel Xeon).", "r²SCAN relaxation, 128 runs (162 atoms): 122 to 796 s each on 16 vCPUs (AMD EPYC, Intel Xeon).", "HSE06 single point, 4 runs (162 atoms): 448 to 781 s each on 16 vCPUs (AMD EPYC, Intel Xeon)."]}